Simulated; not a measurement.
{"formula": "PrCuAl3", "space_group": "I4mm", "property": "plasma frequency and Fermi velocity", "method": {"name": "r²SCAN", "program": "Our DFT code and BoltzTraP2 26.3.1", "known_error": "In our tests on 28 metals, its plasma frequencies missed the measured ones by 13% in the median and were mostly too high, most of all in the magnets Fe and FeSn, at 1.7 and 2.6 times the measured."}, "notes": ["BoltzTraP2 interpolated the bands from 187 irreducible k-points. The sums over the Fermi surface are at 300 K, without spin–orbit coupling. The plasma frequency is Drude's, unscreened. All electrons are taken to have one mean free path λ, which isn't calculated. Correlations that make electrons heavier are left out.", "The remaining notes are on the crystal's structure and ground state.", "Pr is calculated as trivalent, with its 4f electrons held in the core, so their moment and levels are left out. Its PAW file is pslibrary's, regenerated with an added f projector that was set by agreement with VASP."], "structure": {"cell": {"a": 4.244, "c": 10.603}, "sites": [["Pr", "2a", 0, 0, 0], ["Cu", "2a", 0, 0, 0.3665], ["Al", "2a", 0, 0, 0.5926], ["Al", "4b", 0, 0.5, 0.2507]], "relaxed_in": "r²SCAN", "starting_structure": "a calculated one from the Materials Project"}, "values": {"plasma_frequency_eV": 4.59, "rms_fermi_velocity_1e5_m_per_s": 7.89, "resistivity_times_mean_free_path_1e-16_ohm_m2": 19.8, "lowest_plasma_frequency_eV": 4.05, "highest_plasma_frequency_eV": 4.83, "resistivity_times_mean_free_path_along_best_axis_1e-16_ohm_m2": 18.5, "resistivity_times_mean_free_path_along_worst_axis_1e-16_ohm_m2": 22.9}, "ground_state": {"method": "r²SCAN", "program": "our DFT code", "energy_above_hull_meV_per_atom": 0, "magnetic_order_without_4f_moments": "none"}, "notes_on_the_results": {"notes": ["The plasma frequency is 4.83 eV in the ab plane and 4.05 along c, with a root mean square of 4.59. On their own k-mesh, these sums have 0.25 states per eV and atom at the Fermi level.", "The resistivity times λ is 18.5 × 10⁻¹⁶ Ω m² in the ab plane and 22.9 along c, with a harmonic mean of 19.8."]}, "run_times": {"this_property": ["Our DFT code, r²SCAN single point with band energies, 3 runs (5 atoms, 512 k-points): from 11 s (bands at 89 k-points) to 18 s (bands at 320 k-points) on 4 vCPUs (AMD EPYC), summing to 42 s.", "BoltzTraP2, band interpolation and Boltzmann transport, 2 runs (5 atoms, 3 bands): 8 s (89 irreducible k-points) and 8 s (187 irreducible k-points) on 4 vCPUs (AMD EPYC).", "Together these used 3.9 vCPU-minutes."]}}